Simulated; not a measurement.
{"material": "amorphous Ti₆₂Ta₂₃Sc₁₀Zr₅ oxide", "nominal_atomic_percent": {"O": 67.37, "Sc": 3.26, "Ta": 7.5, "Ti": 20.23, "Zr": 1.63}, "how_its_cells_were_made": "The learned potential PET-MAD-S 1.6 cooled 6 melts of about 99 atoms (starting temperature 2800 to 3400 K) at 61 to 74 K/ps, with its pressure corrected to DFT's, to 45% of their starting temperature, and then to 300 K in a few ps. VASP, in r²SCAN+rVV10 without spin, then relaxed each glass's atoms and volume at 0 K. Springs kept the hot anions from pairing. So fast a quench leaves more disorder than a real glass has, and the composition may really crystallise or unmix.", "cell": "Number 5 of 6. One cell's values scatter about the glass's.", "atoms_in_the_cell": {"O": 68, "Sc": 4, "Ta": 8, "Ti": 20, "Zr": 1}, "structure": {"method": "A learned potential's quench, last relaxed in r²SCAN+rVV10 by our DFT code.", "cubic_cell_side_angstrom": 10.742, "positions_angstrom": {"O": [[0.4, 2.85, 9.01], [6.34, 3.18, 10.5], [7.26, 9.73, 10.71], [6.53, 1.41, 7.18], [9.39, 5.61, 4.78], [5.18, 0.88, 9.77], [4.05, 9.73, 4.51], [6.25, 5.92, 7.39], [8.22, 7.8, 4.48], [1.67, 9.85, 7.78], [2.41, 1.21, 9.6], [9.77, 0.47, 0.72], [10.4, 4.72, 7.68], [8.3, 5.63, 9.97], [6.7, 5.57, 4.27], [0.21, 9.35, 5.73], [7.71, 2.31, 4.64], [10.67, 0.21, 9.25], [10.73, 5.35, 10.52], [5.34, 5.35, 10.11], [1.44, 10.7, 4.11], [9.64, 8.3, 10.62], [10.38, 1.23, 3.17], [5.44, 7.78, 9.88], [3.46, 0.37, 2.54], [6.47, 9.53, 7.99], [3.06, 5.04, 0.3], [0.79, 1.21, 6.98], [4.36, 9.8, 0.62], [7.64, 1.77, 1.94], [9.33, 3.76, 2.87], [4.41, 3.64, 5.46], [10.32, 2.94, 5.58], [3.7, 6.01, 5.17], [6.0, 7.77, 5.88], [8.04, 3.5, 8.65], [5.39, 4.52, 2.1], [6.02, 10.23, 2.87], [2.53, 2.81, 7.36], [10.31, 8.9, 3.26], [3.74, 0.67, 6.33], [8.3, 6.72, 1.98], [3.82, 2.4, 0.97], [0.84, 2.74, 1.49], [1.02, 7.25, 7.55], [0.04, 6.37, 1.98], [5.64, 3.48, 8.04], [1.39, 4.69, 5.92], [9.09, 9.51, 8.13], [0.65, 7.04, 4.78], [5.64, 7.93, 3.35], [9.05, 6.87, 6.89], [4.0, 9.61, 8.48], [8.01, 0.81, 9.03], [7.76, 4.32, 6.15], [2.3, 4.89, 3.06], [3.36, 8.24, 6.41], [2.42, 7.86, 10.06], [5.39, 1.62, 4.29], [9.24, 0.31, 6.11], [8.31, 10.37, 3.73], [2.59, 8.41, 2.89], [2.51, 2.36, 4.02], [3.71, 6.6, 8.28], [4.43, 7.27, 1.4], [1.63, 0.46, 0.97], [9.53, 2.83, 0.05], [6.66, 10.25, 5.61]], "Sc": [[6.3, 6.24, 2.49], [2.01, 8.75, 4.75], [1.31, 4.75, 1.36], [4.87, 9.69, 6.57]], "Ta": [[9.04, 10.07, 10.13], [3.87, 6.71, 10.42], [7.52, 6.31, 5.82], [5.6, 9.6, 9.71], [9.67, 4.16, 9.4], [9.92, 7.09, 3.5], [2.8, 4.34, 4.73], [4.26, 9.06, 2.49]], "Ti": [[9.4, 6.61, 0.47], [7.04, 0.98, 3.4], [3.76, 0.9, 4.39], [0.51, 1.46, 10.43], [10.62, 10.28, 7.3], [6.61, 4.81, 8.88], [6.87, 9.07, 4.23], [6.53, 2.02, 9.09], [1.51, 1.26, 2.71], [10.74, 6.25, 6.49], [0.77, 3.16, 7.09], [4.51, 6.72, 6.58], [7.75, 10.7, 7.21], [10.15, 10.43, 4.36], [3.47, 0.77, 0.4], [2.52, 0.99, 7.72], [9.41, 2.3, 1.84], [2.47, 8.22, 8.22], [4.81, 3.91, 0.6], [9.01, 3.69, 4.73]], "Zr": [[6.17, 2.97, 5.94]]}}, "density": {"method": "The volume that VASP's r²SCAN+rVV10 gave after the learned potential's quench.", "known_error": "It was 4% from the measured density (root mean square) in 45 oxide glasses and dense films.", "g_per_cm3": 5.04}, "thermal_conductivity": {"method": "Calculated by the harmonic theory of Allen and Feldman, in r²SCAN+rVV10 without spin, by our plane-wave PAW DFT code. That relaxed the cell's atoms again at its volume, to 0.003 eV/Å, and found its force constants by perturbation theory, at 500 eV and Γ. They were interpolated to 4×4×4 wavevectors, with the long-ranged forces of the Born charges. A mode's diffusivity sums its couplings to the others by the heat flux, and we gave that sum's delta function a Gaussian's standard deviation of 1.2 meV, which is four spacings of the lower half of the modes. The modes have Bose–Einstein statistics, and the structure is frozen at every temperature. Anharmonicity, the long free paths of sound waves, any electrons' heat and a film's interfaces are left out.", "known_error": "It usually reads low, and it failed its check on films. For about 55 bulk oxide glasses at room temperature, it gave a median 0.8 of the measured value, and 0.65 to 1.1 for eight in ten. About a quarter of those were measured as diffusivities, which we multiplied by our own heat capacities. For 19 oxide and nitride films the median was 0.8 too, but that range was 0.5 to 1.6, and it predicted the changes between one laboratory's films no better than assuming none. In–Zn and In–Ga–Zn oxides read 0.45 to 0.75, and no oxide of Hf or Zr could be checked. Other temperatures are nearly unchecked, and the cold values can be much lower still, as Si₃N₄'s was at 100 K.", "at_300_k_w_per_m_k": 0.94, "along_x_y_and_z_at_300_k_w_per_m_k": [0.955, 0.935, 0.93], "by_temperature_w_per_m_k": {"100 K": 0.415, "150 K": 0.609, "200 K": 0.755, "250 K": 0.862, "300 K": 0.94, "400 K": 1.04, "500 K": 1.1, "600 K": 1.13}}, "dielectric_response": {"method": "Perturbation theory in r²SCAN+rVV10 by our DFT code, on a shifted 2×2×2 mesh, with the ions' part from the harmonic modes at Γ. One soft mode can dominate that part in a cell.", "known_error": "These weren't themselves checked against measurements. In 356 oxide cells both constants were a median 2% above those of a method in VASP, whose static constant erred by about 25% against measured oxides. That one was 1.6 to 1.8 times too high for five of nine films with much La or Zr, and only 0.4 to 0.6 of the four highest measured constants, those of Nb₂O₅, SrTa₂O₆, LaLuO₃ and a bismuth borate.", "electronic_dielectric_constant": 4.93, "static_dielectric_constant": 23.0, "mean_born_charges_e": {"O": -2.55, "Sc": 4.11, "Ta": 6.36, "Ti": 5.02, "Zr": 5.35}}, "run_times": ["r²SCAN+rVV10 relaxation, perturbation theory with a field and Allen–Feldman sums in our DFT code (101 atoms): 440 s on 16 vCPUs (AMD EPYC)."]}